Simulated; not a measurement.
{"film": "amorphous In–Ga oxide (In:Ga = 1:5)", "defect": "one added H", "method": "Plane-wave PAW DFT in VASP 6.6.1, with the potentials In_d, Ga_d_GW, Zn, O and H, at 450 eV, in a periodic amorphous cell of about 72 metal atoms, made self-consistent at the one k-point (¼, ¼, ¼). Each run begins with a rough one in PBEsol, which in a charged cell gives a BRMIX warning, as it starts from neutral atoms. Every run is a single point at a structure that r²SCAN relaxed in our DFT code, in a cell that a learned potential had quenched. A defect's structure is a minimum from a search about one site. It needn't be the lowest there, nor its charge the stable one. The cell has one defect for about 100 O, and a uniform background cancels any charge. Its O are matched to the perfect film's by the least movement, which also names any vacant site, and a distance from the defect is from the nearest of that site and its H. The O K edge is the absorption of X-rays by one O's 1s electron, in the dipole approximation, as the mean of three polarisations. The cell is made self-consistent, without spin, with a whole 1s electron or half of one taken from that O and from the cell, in the meta-GGA r²SCAN or LAK. With that density held, the empty levels are found at four special k-points. A line's energy is its level, plus the cost in total energy of the whole hole in the same functional, plus one constant for each method, which puts crystalline ZnO's highest peak at 537.6 eV, the median of seven published spectra, which span 1.1 eV. Lines are Gaussians, 1 eV wide at half height, and there are no vibrations or excitations of a second electron. Everything is for 528 to 548 eV. The edge is where the cross-section first reaches 0.25 Mb, the mean energy is weighted by it, and a peak is a maximum that stands out by 3% of the highest. An initial-state shift is the depth of r²SCAN's 1s level with no hole, less the mean in the perfect cell. For that, the levels of the half of the atoms that lie furthest from the defect are aligned with the perfect cell's. The O is the hydroxyl's, or at a vacancy the one within 4 Å whose level the vacancy changes most, up or down. It's compared with the O at the same site of the perfect film. A film's spectrum would be the mean over all its O. The initial-state shifts aren't corrected for the charged defect's periodic images or background. In, Ga and Zn count as bonded to O within 2.65, 2.35 and 2.5 Å, and to H within 2.45, 2.2 and 2.25, and H to O within 1.3.", "film's_making": "The film is modelled by 8 cubic, periodic and stoichiometric cells of 180 atoms, with no surface and no hydrogen of their own. A learned potential cooled each from a melt, at 10 K/ps from 1,900 to 700 K, at no pressure. r²SCAN relaxed the cells to zero pressure, though a cube keeps a shear stress of about 1 GPa, and aged them: it put a vacancy (neutral, and +2) or a proton at each O, or a hydride beside each metal atom, relaxed, undid that and relaxed again, and kept any form that was over 0.04 eV lower with no O–O or metal–metal bond. A wider search can still find lower ones. A sputtered or ALD film isn't made so, and its structure may differ.", "known_errors": "At three sites in r²SCAN with a whole hole, a 3×3×3 mesh in place of the four k-points changed the cross-section by 1% on average, and moved the edge and peaks by at most 0.1 eV, though a faint peak can come or go. No larger cell was tried, and no second code has repeated a spectrum.", "lab_check": "Six measured peaks of crystalline β-Ga₂O₃, In₂O₃ and Mg(OH)₂ were compared with our nearest ones. On the scale that we had fixed beforehand, from the highest peaks of ZnO and MgO, r²SCAN's with a whole hole were 1.0 eV off on average, or 30% of the peaks' spacing, which misses our bar of 15%. That matched different peaks of MgO, so after seeing the spectra we set the scale here on ZnO alone. On it the miss is 0.5 eV (15%) with a whole hole in either functional, which is no fresh test. Half a hole does as well on the oxides, but gives no separate first peak in the hydroxide. The heights weren't checked, and we found no measured spectrum of a film like these or of a defect.", "series": "O K edges: added H atoms in amorphous In–Ga oxide (In:Ga = 1:5)", "cell": {"name": "cell 8, site 111", "atoms_with_no_defect": "In12 Ga60 O108", "side_Å": 12.98, "film's_density_g/cm³": 5.5}, "charge": "+1", "hydrogen_is": "a hydroxyl", "atoms_within_4_Å_of_the_defect_or_described_below,_by_their_numbers_in_this_cell,_xyz_in_Å": "H 180: 0.00 0.00 0.00; O 111: -0.61 0.66 0.37; O 116: 0.14 -2.08 1.06; Ga 24: -2.42 0.22 0.29; O 120: 1.57 1.82 -0.51; Ga 45: -0.14 2.51 -0.20; O 80: 2.19 -0.44 1.24; Ga 28: 0.68 -0.73 2.42; O 160: 0.93 1.15 2.61; Ga 39: 2.36 1.47 1.21; O 132: -2.66 0.31 -1.50; Ga 44: 1.63 -2.91 0.41; O 75: -2.92 -1.42 0.91; O 81: -0.58 -0.34 -3.30; Ga 20: 2.39 1.30 -2.13; O 153: -1.10 -0.72 3.20; In 4: -1.60 -3.06 0.20; O 156: -1.96 2.83 -0.66; O 95: 2.44 -0.59 -2.56; Ga 65: -1.82 1.00 -3.00; O 79: 1.20 -3.23 -1.37; O 114: -3.17 1.49 1.44; O 148: -0.57 3.47 1.47; O 88: -2.03 -2.67 -2.06", "O": "atom 111", "is": "a hydroxyl's O", "neighbours_(and_how_many_O_each_metal_has)": "Ga at 1.87 Å (4 O), Ga at 1.99 Å (5 O); H at 0.969 Å", "from_the_defect_Å": 0.97, "in_the_perfect_film": "Ga at 1.82 Å (4 O), Ga at 1.90 Å (5 O), Ga at 1.92 Å (5 O)", "moved_from_there_Å": 0.13, "initial-state_shift_in_r²SCAN_eV": 1.08, "of_which_the_change_from_the_perfect_film_eV": 1.21, "absorption_in_the_perfect_film": {"cross-section_in_Mb_at_every_0.5_eV_from_528_eV": {"r²SCAN, whole hole": "0.00 0.00 0.00 0.00 0.00 0.00 0.00 0.01 0.04 0.14 0.33 0.55 0.69 0.85 0.87 0.71 0.64 0.77 0.94 1.09 1.29 1.28 0.98 0.73 0.65 0.65 0.64 0.59 0.55 0.56 0.56 0.49 0.38 0.34 0.33 0.31 0.31 0.32 0.32 0.30 0.27", "r²SCAN, half a hole": "0.00 0.00 0.00 0.00 0.00 0.00 0.01 0.03 0.07 0.16 0.30 0.41 0.55 0.72 0.71 0.62 0.61 0.76 0.86 0.96 1.19 1.40 1.36 1.14 1.00 0.91 0.82 0.78 0.79 0.80 0.75 0.63 0.54 0.49 0.42 0.40 0.40 0.41 0.38 0.35 0.32", "LAK, whole hole": "0.00 0.00 0.00 0.00 0.00 0.00 0.00 0.01 0.05 0.15 0.35 0.54 0.66 0.82 0.83 0.69 0.66 0.77 0.93 1.07 1.22 1.19 0.92 0.71 0.64 0.63 0.61 0.56 0.53 0.54 0.54 0.48 0.38 0.35 0.33 0.31 0.31 0.32 0.31 0.28 0.26"}, "peaks_in_eV_(and_Mb)": {"r²SCAN, whole hole": "534.8 (0.90), 538.2 (1.33)", "r²SCAN, half a hole": "534.7 (0.74), 538.7 (1.42)", "LAK, whole hole": "534.8 (0.86), 538.2 (1.24)"}, "edge_eV": {"r²SCAN, whole hole": 532.82, "r²SCAN, half a hole": 532.83, "LAK, whole hole": 532.77}, "mean_energy_eV": {"r²SCAN, whole hole": 539.14, "r²SCAN, half a hole": 539.73, "LAK, whole hole": 539.13}}, "absorption_with_the_defect": {"cross-section_in_Mb_at_every_0.5_eV_from_528_eV": {"r²SCAN, whole hole": "0.00 0.00 0.00 0.00 0.00 0.00 0.00 0.00 0.00 0.00 0.02 0.07 0.16 0.37 0.72 1.15 1.67 1.70 1.18 0.83 0.73 0.74 0.73 0.71 0.73 0.76 0.75 0.71 0.66 0.63 0.64 0.63 0.57 0.52 0.51 0.47 0.42 0.39 0.34 0.32 0.30", "r²SCAN, half a hole": "0.00 0.00 0.00 0.00 0.00 0.00 0.00 0.00 0.00 0.00 0.02 0.05 0.13 0.26 0.38 0.51 0.76 1.06 1.25 1.19 1.03 0.95 0.95 0.90 0.87 0.93 0.98 0.94 0.84 0.78 0.83 0.85 0.77 0.71 0.67 0.62 0.56 0.51 0.46 0.40 0.36", "LAK, whole hole": "0.00 0.00 0.00 0.00 0.00 0.00 0.00 0.00 0.00 0.00 0.03 0.10 0.21 0.42 0.81 1.30 1.65 1.47 1.00 0.73 0.67 0.69 0.71 0.69 0.72 0.77 0.77 0.72 0.65 0.62 0.63 0.61 0.55 0.50 0.49 0.47 0.41 0.38 0.34 0.31 0.30"}, "peaks_in_eV_(and_Mb)": {"r²SCAN, whole hole": "536.2 (1.78), 540.6 (0.76)", "r²SCAN, half a hole": "537.1 (1.26), 541.0 (0.98), 543.3 (0.86)", "LAK, whole hole": "536.1 (1.66), 540.7 (0.78)"}, "edge_eV": {"r²SCAN, whole hole": 534.26, "r²SCAN, half a hole": 534.47, "LAK, whole hole": 534.15}, "mean_energy_eV": {"r²SCAN, whole hole": 539.79, "r²SCAN, half a hole": 540.67, "LAK, whole hole": 539.75}}, "change_from_the_perfect_film_eV": {"edge": {"r²SCAN, whole hole": 1.44, "r²SCAN, half a hole": 1.64, "LAK, whole hole": 1.38}, "mean energy": {"r²SCAN, whole hole": 0.65, "r²SCAN, half a hole": 0.94, "LAK, whole hole": 0.62}}, "run_times": ["r²SCAN ground state, with core levels and field gradients, in VASP, 2 runs (180 to 181 atoms): 534 to 735 s each on 16 vCPUs (AMD EPYC, Intel Xeon).", "r²SCAN single point with a core hole, and its absorption at that density, in VASP, 2 runs (180 to 181 atoms): 2,038 to 2,859 s each on 16 vCPUs (AMD EPYC).", "r²SCAN single point with half a core hole, and its absorption at that density, in VASP, 2 runs (180 to 181 atoms): 2,428 to 2,496 s each on 16 vCPUs (AMD EPYC).", "LAK single point with a core hole, and its absorption at that density, in VASP, 2 runs (180 to 181 atoms): 1,828 to 3,175 s each on 16 vCPUs (AMD EPYC, Intel Xeon).", "LAK ground state, with core levels and field gradients, in VASP, 2 runs (180 to 181 atoms): 876 to 1,049 s each on 16 vCPUs (AMD EPYC)."]}